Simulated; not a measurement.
{"formula": "SrHfSi2O7", "space_group": "C2", "property": "effective masses", "method": {"name": "r²SCAN without spin–orbit coupling or phonons, as the bare bands' conductivity masses, averaged over each edge's carriers at 300 K", "program": "The DFT code and BoltzTraP2 26.3.1", "known_error": "We have no test on bands as narrow as its holes', whose masses depend strongly on the functional, and whose real carriers often hop as small polarons, while in our tests the electrons' masses of 12 semiconductors were 8% off HSE06's."}, "notes": ["A carrier's mass is the harmonic mean over directions.", "The distance to the next band is the least at one k-point, among the states within 0.1 eV of the edge.", "The remaining notes are on the crystal's structure and ground state.", "The gap in r²SCAN is typically 20 to 30% too narrow, by our tests."], "values": {"electron_mass_mₑ": 0.56, "electron_masses_by_direction_mₑ": {"at 14° from a": 0.5, "along b": 0.58, "at 14° from the normal to the ab plane": 0.61}, "electron_density_of_states_mass_mₑ": 0.54, "effective_density_of_conduction_states_at_300_K_per_cm3": 9.8e+18, "conduction_bottom_at": "Γ", "distance_to_the_next_conduction_band_eV": 0.27, "hole_mass_mₑ": 3.8, "hole_masses_by_direction_mₑ": {"at 8° from [10−1]": 2.5, "at 15° from [101]": 4.5, "along b": 6.5}, "hole_density_of_states_mass_mₑ": 4.4, "effective_density_of_valence_states_at_300_K_per_cm3": 2.3e+20, "valence_top_at": "Γ", "distance_to_the_next_valence_band_eV": 0.13}, "structure": {"cell": {"a": 7.023, "b": 8.707, "c": 4.674, "beta": 100.18}, "sites": [["Sr", "2a", 0, 0, 0], ["Hf", "2a", 0, 0.5993, 0], ["Si", "4c", 0.2095, 0.2749, 0.4256], ["O", "2b", 0, 0.2101, 0.5], ["O", "4c", 0.1361, 0.7794, 0.276], ["O", "4c", 0.1737, 0.436, 0.2461], ["O", "4c", 0.2218, 0.6428, 0.7806]], "relaxed_in": "r²SCAN", "starting_structure": "a calculated one from the Open Quantum Materials Database"}, "ground_state": {"method": "r²SCAN", "program": "dft", "energy_above_hull_meV_per_atom": 26, "magnetic_order": "none"}, "notes_on_the_results": {"notes": ["The remaining notes are on the crystal's structure and ground state.", "The crystal lies 26 meV per atom above another structure of this formula, one from OQMD in space group P2_1/c."]}, "run_times": {"this_property": ["r²SCAN single point with band energies, 2 runs (11 atoms, 75 k-points): 23 s (bands at 119 k-points) and 26 s (bands at 114 k-points) on 4 vCPUs (AMD EPYC).", "r²SCAN single point with band energies, 3 runs (11 atoms, 75 k-points): from 11 s to 19 s (both of those: bands at 320 k-points) on 16 vCPUs (AMD EPYC), summing to 46 s.", "BoltzTraP2, band interpolation and Boltzmann transport (11 atoms, 5 bands, 490 irreducible k-points): 12 s on 4 vCPUs (AMD EPYC).", "Together these used 16 vCPU-minutes."]}}